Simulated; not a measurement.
{"formula": "FeCo5Ga4", "space_group": "P4/mmm", "property": "magnetic ground state among collinear orders", "method": {"name": "r²SCAN", "program": "dft", "known_error": "On metals of V to Ni other than oxides and halides in our tests, it told rightly whether a magnet has a net moment or is an antiferromagnet in 82 of 96, made strong magnets' net moments 14% too large on average, and gave moments to 13 of 22 that have no magnetic order. Its competing phases and elements may have used one too. Put on one zero, their energies agreed within 0.13 meV per atom in nine of ten, but about one magnetic run in fifty ended in another state."}, "notes": ["The moments are spins alone, and a site's is that within a sphere whose radius is about 0.4 of its atom's shortest bond.", "A label such as Co1 counts that element's sites, in the structure's order.", "The polarisation is averaged over about 0.1 eV.", "Moments that are too large can reverse the polarisation's sign, as they do in iron.", "r²SCAN puts the magnetic metals Cr, Fe and Co too low in energy beside many of their compounds, so one that has been made can seem unstable, most of all where that element is among its competing phases.", "In our tests r²SCAN made most magnetic metals' net moments too large, a few by over half. A weak moment can be several times too large, and even a large one may not be real."], "caution": "Some of these results are doubtful; see the notes after them.", "structure": {"cell": {"a": 2.885, "c": 13.982}, "sites": [["Fe", "1a", 0, 0, 0], ["Co", "1d", 0.5, 0.5, 0.5], ["Co", "2h", 0.5, 0.5, 0.0969], ["Co", "2h", 0.5, 0.5, 0.2996], ["Ga", "2g", 0, 0, 0.1991], ["Ga", "2g", 0, 0, 0.3999]], "relaxed_in": "r²SCAN", "starting_structure": "a calculated one from the Alexandria database"}, "values": {"magnetic_order": "ferrimagnetic", "kind_of_order_is_decided_in_this_method": true, "net_moment_μB_per_formula_unit": 5.04, "magnetisation_T": 0.51, "site_moments_μB": {"Fe": 3.09, "Co1": 0.74, "Co2": 1.5, "Co3": -0.74}, "spin_polarisation_at_fermi_level_percent": 5, "list_of_orders": [{"order": "parallel spins on Fe and Co2 with Co3 opposed", "energy_meV_per_magnetic_atom": -10.1}, {"order": "parallel spins on Fe and Co2 with Co1 opposed", "energy_meV_per_magnetic_atom": 0}, {"order": "spins opposed in half of the Co2–Fe pairs at 2.44 Å, none of the Co2–Co2 pairs at 2.73 Å and half of the Fe–Fe pairs at 2.86 Å (1.2 μB on Co)", "energy_meV_per_magnetic_atom": 123}]}, "ground_state": {"method": "r²SCAN", "program": "dft", "energy_above_hull_meV_per_atom": 14}, "notes_on_the_results": {"notes": ["By their coarse meshes of k-points, the list's energies can be several meV off.", "Spins are parallel out to 2.71 Å, and opposed in all of the Co1–Co3 pairs at 2.80 Å and in all of the Co2–Co3 pairs at 2.83 Å.", "This is the lowest state found from 24 collinear starts. The list's distances and energies, per Fe or Co atom, are from rougher runs with fewer k-points, on the structure relaxed from parallel spins. With the two compared states relaxed and with the full k-points, the best other state whose large spins aren't parallel lies 118 meV per Fe or Co atom higher. The list leaves out further states, from +133 up."]}}